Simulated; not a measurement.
{"formula": "Ba2Cu2HfS5", "space_group": "C2/m", "property": "elastic stiffness", "method": {"name": "r²SCAN, from the stresses under strains of about 1% with the atoms relaxed, at 0 K", "program": "dft", "known_error": "In our tests of r²SCAN on semiconductors and insulators without moments, the bulk modulus was typically 6% from the measured one (167 crystals), and the shear modulus 4%, mostly too high (57)."}, "notes": ["The constants are the independent ones, in Voigt's notation, with x along a and y in the plane of a and b.", "The first three moduli are a polycrystal's, as Hill's means of Reuss's and Voigt's bounds, and they give the sound speeds and the Debye temperature. The hydrostatic bulk modulus is a single crystal's, in the limit of zero pressure. The minimum conductivity is Cahill's estimate of what vibrations alone would carry in the same solid fully disordered, at high temperature, and isn't the crystal's.", "An elastically stable crystal can still have unstable vibrations.", "The values leave out spin–orbit coupling.", "The remaining notes are on the crystal's structure and ground state.", "r²SCAN puts Cu's and Ag's filled d levels too high, so such a compound's gap is typically 0.6 to 1.1 eV too narrow, and can close."], "values": {"bulk_modulus_GPa": 59.9, "shear_modulus_GPa": 33.6, "young_modulus_GPa": 84.9, "poisson_ratio": 0.26, "elastically_stable": true, "elastic_constants_GPa": {"C11": 91.2, "C12": 40.9, "C13": 46.9, "C22": 131, "C23": 25.2, "C33": 93.8, "C44": 29.6, "C55": 35.8, "C66": 42.4, "C15": 2.4, "C25": 1.5, "C35": -2.8, "C46": 6.6}, "density_g_per_cm3": 5.53, "hydrostatic_bulk_modulus_GPa": 59.6, "bulk_modulus_bounds_GPa": [59.6, 60.3], "shear_modulus_bounds_GPa": [32.1, 35.1], "universal_anisotropy_index": 0.48, "bulk_over_shear_modulus": 1.78, "young_moduli_along_x_y_z_GPa": [61.0, 113, 69.1], "linear_compressibilities_along_x_y_z_per_TPa": [5.45, 4.63, 6.69], "longitudinal_sound_speed_km_per_s": 4.35, "transverse_sound_speed_km_per_s": 2.46, "mean_sound_speed_km_per_s": 2.74, "debye_temperature_K": 290, "minimum_lattice_thermal_conductivity_W_per_m_K": 0.65}, "structure": {"cell": {"a": 13.672, "b": 3.939, "c": 9.189, "beta": 116.07}, "sites": [["Ba", "4i", 0.1782, 0, 0.702], ["Cu", "4i", 0.4488, 0, 0.7079], ["Hf", "2a", 0, 0, 0], ["S", "2d", 0, 0.5, 0.5], ["S", "4i", 0.1417, 0, 0.2961], ["S", "4i", 0.3918, 0, 0.0536]], "relaxed_in": "r²SCAN", "starting_structure": "a calculated one, made by putting other elements into a structure from the Materials Project or the Crystallography Open Database and relaxing it with the learned potential PET-OMat"}, "ground_state": {"method": "r²SCAN", "program": "dft", "energy_above_hull_meV_per_atom": 0, "magnetic_order": "none"}, "run_times": {"this_property": ["r²SCAN relaxation in a fixed cell for the elastic constants, 8 runs (10 atoms, 15×15×15 k-mesh): from 6.4 min to 14 min (both of those: 6 steps) on 16 vCPUs (AMD EPYC), summing to 79 min."]}}